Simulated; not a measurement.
{"formula": "RbKPtS2", "space_group": "Imm2", "property": "refractive index and optical absorption", "method": {"name": "r²SCAN+rVV10 by independent particles, moved to HSE06's gap, without excitons, local fields, phonons or spin–orbit coupling", "program": "dft", "known_error": "In our tests on 54 crystals with direct gaps over 1.2 eV, it missed the refractive index measured below the gap by 3% on average, while Abbe numbers were about a quarter too high, and absorption near the edge was often only half the measured."}, "notes": ["If p, d or f levels of Pt form a band edge, spin–orbit coupling mixes them, which can brighten a weak or forbidden transition, though not one that parity forbids, and can shrink the spread between polarisations.", "The onsets share the error of HSE06's gap. In our tests on nine compounds of Pd, Pt or Ir without moments, none an oxide, fluoride or chloride, HSE06 missed the measured gap by 0.3 eV on average, either way.", "Coordinates of k are in the reciprocal axes of the conventional cell.", "The remaining notes are on the crystal's structure and ground state.", "The gap in r²SCAN+rVV10 is typically 20 to 30% too narrow, by our tests."], "caution": "Some of these results are doubtful; see the notes after them.", "values": {"refractive_index_at_long_wavelengths": 2.26, "electronic_permittivity": 5.09, "refractive_index_at_589_nm": 2.39, "refractive_index_at_589_nm_by_polarisation": {"along a": 2.73, "along b": 2.35, "along c": 2.03}, "birefringence_at_long_wavelengths": 0.567, "birefringence_at_589_nm": 0.706, "abbe_number": null, "onset_of_direct_absorption_at_1_per_μm_eV": 3.13, "onset_above_band_gap_eV": 0.72, "onset_of_direct_absorption_at_10_per_μm_eV": 3.53, "direct_absorption_at_589_nm_per_μm": 0, "efficiency_of_an_ideal_solar_cell_0.5_μm_thick_by_direct_absorption_percent": 2.3}, "structure": {"cell": {"a": 3.622, "b": 7.164, "c": 9.553}, "sites": [["Rb", "2a", 0, 0, 0], ["K", "2a", 0, 0, 0.3851], ["Pt", "2b", 0, 0.5, 0.1898], ["S", "4d", 0, 0.2137, 0.6904]], "relaxed_in": "r²SCAN+rVV10", "starting_structure": "a calculated one from the Open Quantum Materials Database"}, "ground_state": {"method": "r²SCAN+rVV10", "program": "dft", "energy_above_hull_meV_per_atom": 6, "magnetic_order": "none"}, "notes_on_the_results": {"notes": ["Every transition is moved up by 0.92 eV, which makes the least direct gap 3.09 eV, as in HSE06. The band gap in HSE06 is 2.41 eV, and without phonons nothing is absorbed between the two.", "The transition across r²SCAN+rVV10's least direct gap, at a point near k = (0.2, 0.46, 0.06), is forbidden or nearly so: its Kane energy 2|p|²/m is under 0.01 eV. The first transition at that point whose mean Kane energy is 1 eV or more lies 1.32 eV higher.", "Some polarisation reaches 1 per μm at 3.10 eV, and at 3.25 eV all of them do, a spread of 0.15 eV. By axis, it is first reached at 3.13 eV along a, 3.10 eV along b and 3.25 eV along c. In between, the strongest absorption falls back to 2.0 per μm, at 3.21 eV.", "Up to 10 eV, the mean ε₂, smoothed by 0.1 eV, has peaks of 8.8 at 4.4 eV and 6.4 at 7.0 eV.", "The mean index rises by 0.1152 from 656 to 486 nm, for an Abbe number of 12.0, which doesn't count, since with phonons the crystal would absorb some of that light across its indirect gap.", "Sunlight (AM1.5G) offers 7.4 mA/cm² above the band gap of 2.41 eV, of which a film 500 nm thick on a mirror, with no reflection at its front, absorbs 1.2 by direct transitions. With only the radiative loss of a perfect absorber with that gap, a film's efficiency would be 2.3%. With so indirect a gap a real film also absorbs with a phonon's help, as silicon does, and could be far more efficient.", "Spin–orbit coupling, which is left out, narrows the least direct gap by 0.08 eV, and may move the onsets by as much."]}, "run_times": {"this_property": ["HSE06 single point with band energies (5 atoms, 135 k-points, bands at 9 k-points): 12 s on 16 vCPUs (AMD EPYC).", "r²SCAN+rVV10 single point with independent-particle optics (5 atoms, 135 k-points, 53 bands, k·p interpolation between the k-points): 33 s on 4 vCPUs (Intel Xeon).", "r²SCAN+rVV10 single point with independent-particle optics (5 atoms, 135 k-points, 1 k-point for the optics, 15 empty bands): 13 s on 4 vCPUs (Intel Xeon).", "Together these used 6.3 vCPU-minutes."]}}